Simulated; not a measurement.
{"formula": "Rb2IrBr2F4", "space_group": "I4/mmm", "property": "relaxed structure and formation energy", "method": {"name": "r²SCAN", "program": "Our DFT code, and our DFT code for spin–orbit coupling, in r²SCAN's locally collinear form", "known_error": "On oxides and halides in our tests, it missed measured formation enthalpies by 0.07 eV per atom and volumes by 1% on average. Its competing phases and elements may have used any of our builds. Put on one zero, their energies agreed within 0.13 meV per atom in nine of ten, but about one magnetic run in fifty ended in another state."}, "notes": ["A learned potential took the relaxation's first steps, and DFT finished it. No distortion of lower symmetry was looked for, except any that an order of spins or orbitals brings, so the crystal may be unstable against one.", "The values with spin–orbit coupling rest on a further run, with no atom moved and the spins started along c. All the others leave it out. In our tests on six compounds, our DFT code and VASP differed by 0.01 eV per atom on average in the coupling's effect on the formation energy.", "The hull is built from a list of measured and predicted phases of these elements, in the same method. Most of those were relaxed by a learned potential and then loosely by DFT, which in a few left the potential's cell as it was.", "In our tests the cohesive energies of 22 transition metals missed by 0.4 eV per atom on average, and a compound carries its elements' errors in proportion.", "The formation energy is relative to bcc Rb, fcc Ir, solid Br₂ and F₂ molecules.", "Our list of phases has no other structure of this formula, so none was compared.", "The magnetic orders were compared without spin–orbit coupling, which is strong on Ir, and can change which is lowest.", "r²SCAN can choose the wrong magnetic order, or give one to a crystal that really has none."], "caution": "Some of these results are doubtful; see the notes after them.", "values": {"formation_energy_eV_per_atom": -1.97, "energy_above_hull_meV_per_atom": 30, "cohesive_energy_eV_per_atom": 3.61, "band_gap_eV": 0.56, "gap_is_direct": true, "least_direct_gap_eV": 0.56, "density_g_per_cm3": 4.86, "volume_Å3_per_atom": 22.74, "magnetic_order": "ferromagnetic", "kind_of_order_is_decided_in_this_method": false, "net_moment_μB_per_formula_unit": 1.0, "formation_energy_with_spin_orbit_eV_per_atom": -1.989, "band_gap_with_spin_orbit_eV": 0.5, "dimensions_of_bonding": 3, "is_polar": false, "nearest_neighbours_Å": {"Ir–F": 1.94, "Ir–Br": 2.48, "Rb–F": 3.29}, "neighbours": {"Rb": "8 F at 3.29 Å and 4 Br at 3.47 Å [distorted RbF₈Br₄ cuboctahedron]", "Ir": "4 F at 1.94 Å and 2 Br at 2.48 Å [IrF₄Br₂ octahedron]", "Br": "1 Ir at 2.48 Å and 4 Rb at 3.47 Å", "F": "1 Ir at 1.94 Å and 4 Rb at 3.29 Å"}, "lowest_mixture_of_other_formulas": [{"formula": "Rb2IrF6", "space_group": "P-3m1", "share_of_atoms": 0.667, "formation_energy_eV_per_atom": -2.434, "structure_is_from": "the Materials Project"}, {"formula": "Rb2IrBr6", "space_group": "Fm-3m", "share_of_atoms": 0.333, "formation_energy_eV_per_atom": -1.13, "structure_is_from": "Alexandria"}], "energy_above_that_mixture_meV_per_atom": 30}, "structure": {"cell": {"a": 6.899, "c": 8.601}, "sites": [["Rb", "4d", 0, 0.5, 0.25], ["Ir", "2a", 0, 0, 0], ["Br", "4e", 0, 0, 0.2888], ["F", "8h", 0.1985, 0.1985, 0]], "relaxed_in": "r²SCAN", "before_relaxation": {"source": "a calculated one from the Alexandria database", "space_group": "I4/mmm", "cell": {"a": 7.014, "c": 8.86}, "sites": [["Rb", "4d", 0, 0.5, 0.25], ["Ir", "2a", 0, 0, 0], ["Br", "4e", 0, 0, 0.2821], ["F", "8h", 0.1982, 0.1982, 0]]}}, "notes_on_the_results": {"notes": ["Another state ties with parallel spins, which are shown by convention.", "The lowest orders that were compared lie within 1 meV per magnetic atom of each other, so in this method the crystal would order only below about 10 K, if at all, unless other pairs of spins couple more strongly.", "The magnetic order is undecided, since the lowest states are too close to rank with confidence.", "The gap depends on the order: in r²SCAN and on the same k-points, another state, with opposed spins and no net moment, has a gap that is 0.06 eV wider.", "The band gap is direct, at the zone-boundary point k = (0, 0, 1). Both edges of the gap belong to the minority spin. Here k is in the reciprocal axes of the conventional cell.", "Without a U, the gap in r²SCAN of a compound with moments on an open d shell can be several times too narrow.", "Spin–orbit coupling takes its largest spin moment from 0.53 to 0.27 μB.", "The two runs' gaps are 0.53 eV with the coupling and 0.60 eV without it, and the gap that is given adds that change to the ground state's own.", "With spin–orbit coupling, Ir's spin density can point many ways within each atom, and r²SCAN has no unique form for that. The run with it takes the locally collinear form, which follows the spin's direction at each point. The gap and Ir's spin can depend strongly on that choice, and on the code. The projected form, which is our DFT code's default and takes only the spin along one axis, tends to give narrower gaps, and the multicollinear form wider ones. None is known to be the most accurate. We haven't tested this form's energies or densities of states against another code."]}, "run_times": {"relaxation_and_ground_state": ["The learned potential PET-MAD, first guess at the structure, which DFT may not use (9 atoms): 10 s on 4 vCPUs (AMD EPYC).", "Our DFT code, r²SCAN single point, 9 runs: from 6 s (9 atoms, 75 k-points, light settings) to 29 s (9 atoms, 6×6×6 k-mesh, spin-polarised) on 4 vCPUs (Intel Xeon), summing to 2.6 min.", "Our DFT code, r²SCAN single point (18 atoms, 96 k-points, spin-polarised): 17 s on 16 vCPUs (Intel Xeon).", "Our DFT code, r²SCAN relaxation (9 atoms, 5×5×5 k-mesh, spin-polarised, 6 steps): 7 s on 16 vCPUs (Intel Xeon).", "Our DFT code, r²SCAN single point with band energies (9 atoms, 192 k-points, bands at 59 k-points, spin-polarised): 13 s on 16 vCPUs (Intel Xeon).", "Our DFT code, r²SCAN single point with band energies (9 atoms, 192 k-points, bands at 3 k-points, spin-polarised): 25 s on 4 vCPUs (Intel Xeon).", "Our DFT code, r²SCAN single point with band energies (9 atoms, 75 k-points, bands at 8 k-points, spin-polarised): 21 s on 4 vCPUs (Intel Xeon).", "Our DFT code, r²SCAN+SOC single point with band energies (9 atoms, 75 k-points, bands at 8 k-points, with a search for the band edges over many further k-points): 82 s on 4 vCPUs (Intel Xeon).", "Together these used 29 vCPU-minutes."]}}